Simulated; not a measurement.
{"formula": "MnGa2MoO8", "space_group": "Cmmm", "property": "refractive index and optical absorption", "method": {"name": "r²SCAN+U by independent particles, moved to HSE06's gap, without excitons, local fields, phonons or spin–orbit coupling", "program": "dft", "known_error": "We have no test on magnets, and in our tests on 54 other crystals with direct gaps over 1.2 eV, it missed the refractive index measured below the gap by 3% on average."}, "notes": ["In a magnet one shift for all transitions is crude, and those within an ion's own shell, which colour many such crystals, are missing.", "The onsets share the error of HSE06's gap. In our tests on 44 magnetic insulators of 3d metals, HSE06 missed the measured gap, mostly an edge of absorption, by 0.7 eV on average, and was usually too wide.", "The remaining notes are on the crystal's structure and ground state.", "In our tests on oxides, the gap in r²SCAN with a U missed measured ones by 0.5 eV on average, and was about as often too wide as too narrow.", "r²SCAN+U can choose the wrong magnetic order, or give one to a crystal that really has none."], "caution": "Some of these results are doubtful; see the notes after them.", "structure": {"cell": {"a": 6.314, "b": 6.623, "c": 5.837}, "sites": [["Mn", "2a", 0, 0, 0], ["Ga", "4l", 0, 0.5, 0.2426], ["Mo", "2d", 0, 0, 0.5], ["O", "4g", 0.2971, 0, 0], ["O", "4h", 0.3037, 0, 0.5], ["O", "8n", 0, 0.1879, 0.2527]], "relaxed_in": "r²SCAN+U (U = 1.7 eV on Mn and 2.7 eV on Mo)", "starting_structure": "a calculated one from the Alexandria database"}, "values": {"refractive_index_at_long_wavelengths": 2.48, "electronic_permittivity": 6.17, "refractive_index_at_589_nm": 2.69, "refractive_index_at_589_nm_by_polarisation": {"along a": 2.78, "along b": 2.45, "along c": 2.81}, "birefringence_at_long_wavelengths": 0.308, "birefringence_at_589_nm": 0.357, "abbe_number": null, "onset_of_direct_absorption_at_1_per_μm_eV": 2.51, "onset_above_band_gap_eV": 0.66, "onset_of_direct_absorption_at_10_per_μm_eV": 3.37, "direct_absorption_at_589_nm_per_μm": 0.065, "efficiency_of_an_ideal_solar_cell_0.5_μm_thick_by_direct_absorption_percent": 9.8}, "ground_state": {"method": "r²SCAN+U", "program": "dft", "energy_above_hull_meV_per_atom": 58, "magnetic_order": "antiferromagnetic"}, "notes_on_the_results": {"notes": ["Every transition is moved up by 0.84 eV, which makes the least direct gap 1.85 eV, as in HSE06. That is also its band gap.", "The transition across r²SCAN+U's least direct gap is forbidden or nearly so: its Kane energy 2|p|²/m is under 0.01 eV. The first transition at that point whose mean Kane energy is 1 eV or more lies 2.48 eV higher.", "Direct absorption that is under 1 per μm, but can still matter in a thick piece, begins at the least direct gap of 1.85 eV.", "Some polarisation reaches 1 per μm at 2.42 eV, and at 2.87 eV all of them do, a spread of 0.44 eV. By axis, it is first reached at 2.48 eV along a, 2.43 eV along b and 2.87 eV along c.", "Up to 9 eV, the mean ε₂, smoothed by 0.1 eV, has peaks of 11 at 4.7 eV and 4.2 at 8.2 eV.", "Light of 589 nm lies above the direct gap, so the index there is the real part of a complex one, which we haven't tested and which can change fast with the wavelength. The mean index rises by 0.2155 from 656 to 486 nm, for an Abbe number of 7.8, which doesn't count, since the crystal absorbs at or near those wavelengths.", "Sunlight (AM1.5G) offers 18.2 mA/cm² above the band gap of 1.85 eV, of which a film 500 nm thick on a mirror, with no reflection at its front, absorbs 7.0. With only the radiative loss of a perfect absorber with that gap, a film's efficiency would be 9.8%."]}, "run_times": {"this_property": ["HSE06 single point with band energies (24 atoms, 30 k-points, bands at 4 k-points, spin-polarised): 48 s on 16 vCPUs (AMD EPYC).", "r²SCAN+U single point with independent-particle optics (24 atoms, 144 k-points, 72-point k-mesh for the optics, 183 bands, k·p interpolation between the k-points, spin-polarised): 1.8 min on 16 vCPUs (AMD EPYC).", "r²SCAN+U single point with independent-particle optics (24 atoms, 144 k-points, 1 k-point for the optics, 50 empty bands, spin-polarised): 33 s on 16 vCPUs (AMD EPYC).", "Together these used 51 vCPU-minutes."]}}